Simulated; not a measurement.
{"step": "a step that breaks Ge121–H194 and forms Ge95–Ge121 and O164–H194, which the search gave in place of Ge–H–Ge → Ge–Ge + H on a nearby anion, in a cell of charge +1", "site": "a vacancy of O", "place": "0.6 Å into the amorphous GeO₂ from interface 1, Ge(001) under GeO₂", "stack": "GeO₂ on Ge(001)", "model": "The clean cell has 193 atoms and is 11.4 × 11.4 Å in the plane. It repeats 18 Å of Ge and 11 Å of amorphous GeO₂, with no vacuum. In the plane the Ge has r²SCAN's lattice constant (a = 5.677 Å). The film is one small, fully bonded network of about 3.6 g/cm³, which stands in for the glass. The channel's atoms with one, two and three bonds to O number 4, 4 and 0 at interface 1, and 1, 4 and 3 at interface 2. The cell is one of 48 networks that were annealed by switching bonds under a model of springs, with six H atoms on chosen sorts of site. The learned potential PET-MAD relaxed the lowest, and r²SCAN chose among eight for a low energy, a clean gap, a small field in the channel and a usual density. The cell was aged until 47 anneals and pushes with PET-MAD proposed nothing that r²SCAN put 0.01 eV lower. r²SCAN then relaxed its atoms and its period. A real interface has many local structures, and this is only one.", "method": "Plane-wave PAW DFT in our DFT code, with waves that fade out about a cutoff of 510 eV and end at 561, the one k-point (¼, ¼, ¼) and 0.01 eV of Gaussian smearing. A model of springs sketched routes for this step, with its possible partners and the sides from which they meet. PET-MAD and another learned potential followed those, and proposed 7 routes. The meta-GGA r²SCAN took a single point at each one's top, and relaxed the ends of each, with all atoms free in a fixed lattice. It ran a climbing-image nudged elastic band of five inner images on 1 of them. The screened hybrid HSE06 then relaxed that route's ends and band again. The values in the double range-separated hybrid HISS are single points on HSE06's structures. A charge's periodic images are removed by this study's own solution of Komsa and Pasquarello's model for layered dielectrics. A band edge is the bulk's in the same functional, lined up by the potential in its layer. Every functional's start, top and end were solved with a search for lower electronic states. This is one step at one site of one model, and another mechanism can be lower. The energies have no vibrations, tunnelling or temperature.", "known_errors": "Against 10 measured activation energies of H₂'s reaction with dangling bonds and of the H's loss, with zero-point terms, HSE06 was 0.35 eV off on average (16% of their size). That missed our marks, but beat predicting no change between like cases. The others' mean misses were: HISS 0.36 eV (17%), r²SCAN 0.39 eV (18%). At the Si and Ge of a channel, its barriers counted from H₂ in the gas were on average 0.33 eV too low (21%), and its energies to free an H atom 0.48 eV too high (18%). Some of the measured barriers count from H₂ dissolved in the oxide, which could move that first error by 0.1 eV (6%) either way. Those are all in Si, SiGe, SiC or SiO₂, and no other material's, passivant's or step's energy was checked. In 162 cases drawn at random, a wider search from another seed found a top over 0.1 eV lower in r²SCAN for 11, by up to 1.05 eV (65% of its barrier). In 124 cases, VASP's r²SCAN barrier on the same structures differed by 0.01 eV on average (0.9%).", "notes": ["The path was begun for the named step, so a more direct one between these ends can be much lower.", "In HSE06 and r²SCAN the step between the relaxed ends differs from its name, as Ge95–H194 is parted at both ends.", "In HSE06 and r²SCAN H194 starts on Ge121 alone, and not midway in a bond.", "In HSE06 the program warned that an end may lie above its minimum, which would make the barrier from it too low.", "In HSE06 and r²SCAN an atom over 5 Å away moves by over 0.4 Å between the ends, so the energies may include a change in the stack itself.", "In HSE06 the path passes a well of at least 0.41 eV, so it is more than one step, and only one of its tops was climbed.", "In HSE06 the path dips at least 0.10 eV under its end on that side of the top, so the barrier from that dip is higher.", "In r²SCAN the path passes a well of at least 0.25 eV, so it is more than one step, and only one of its tops was climbed.", "In r²SCAN another route's end, with the products placed otherwise, lies 0.59 eV under this one's, so the barrier from there is that much higher."], "conventions": "The reaction energy is the end's less the start's. Each is this route's own local minimum, with the reactants or the products side by side, and their lowest form can lie well under it. Atoms keep their numbers in the clean stack, but for added ones and the site's own H, which follow those, and z runs across the layers. Each near atom is given in one periodic image, so a bond may cross the cell's edge. An IAO charge is an atom's charge in our DFT code's intrinsic atomic orbitals. This thin cell's gap is wider than the bulk's, so it can hold a carrier on atoms that it would leave in a thick layer.", "bonds_in_HSE06": {"broken": ["Ge121–H194"], "formed": ["Ge95–Ge121", "O164–H194"]}, "barrier_eV": {"HSE06": 1.37, "HISS": 1.55, "r²SCAN": 1.29}, "reverse_barrier_eV": {"HSE06": 1.1, "HISS": 1.17, "r²SCAN": 0.99}, "reaction_energy_eV": {"HSE06": 0.27, "HISS": 0.38, "r²SCAN": 0.31}, "agreement_of_the_functionals": {"spread_of_the_barrier": "0.26 eV, or 19% of HSE06's barrier", "all_give_the_reaction_energy_one_sign": true}, "paths": {"HSE06": {"distance_along_it_angstrom": [0.0, 1.62, 3.2, 5.05, 6.2, 8.02, 9.55], "uncorrected_energy_eV": [0.0, 1.35, 0.51, 0.1, 0.26, 0.51, 0.2], "lengths_angstrom": {"Ge95–Ge121": [4.12, 3.64, 2.89, 2.69, 2.71, 2.77, 2.69], "Ge95–H194": [2.69, 2.71, 2.49, 2.62, 2.71, 2.86, 3.86], "Ge121–H194": [1.54, 1.82, 2.74, 3.45, 3.4, 2.51, 2.5], "O164–H194": [2.75, 1.3, 0.97, 1.0, 0.98, 0.97, 1.01]}}, "r²SCAN": {"distance_along_it_angstrom": [0.0, 1.61, 2.89, 4.48, 5.83, 7.52, 8.63], "uncorrected_energy_eV": [0.0, 1.27, 0.59, 0.22, 0.43, 0.47, 0.23], "lengths_angstrom": {"Ge95–Ge121": [4.11, 3.65, 3.04, 2.78, 2.76, 2.77, 2.72], "Ge95–H194": [2.67, 2.7, 2.54, 2.66, 2.68, 3.23, 3.89], "Ge121–H194": [1.54, 1.82, 2.61, 3.46, 3.2, 2.49, 2.51], "O164–H194": [2.75, 1.32, 0.98, 0.99, 0.97, 0.97, 1.01]}}}, "hydrogen's_vibrations_in_r²SCAN": {"moving_atoms_with_all_others_held": ["H194"], "harmonic_modes_per_cm": {"start": [682, 767, 1962], "top": ["1230i", 889, 1279], "end": [794, 1281, 2796]}, "zero_point_energy_to_add_eV": {"barrier": {"H": -0.077, "D": -0.054}, "reverse_barrier": {"H": -0.168, "D": -0.119}, "reaction_energy": {"H": 0.091, "D": 0.064}}}, "rates": {"about": "Estimates as (kT/h) exp(−barrier/kT), with any zero-point term above, and with no entropy or tunnelling. They are for atoms that already lie as at that end, so the supply of a reactant isn't in them. A barrier under 0.15 eV has none, nor has a path with no top between its ends, or an end that is held or that lies over a dip. The isotope ratio is from the harmonic partition functions of the modes above. An error of 0.1 eV is a factor of 18 at 125 °C, and of 6 at 400 °C.", "forward at 125 °C": {"log10_per_second": {"HSE06": -3.4, "HISS": -5.7, "r²SCAN": -2.4}, "spread_in_decades": 3.3, "rate_over_that_with_D_for_every_moving_H": 2.1}, "forward at 400 °C": {"log10_per_second": {"HSE06": 3.5, "HISS": 2.1, "r²SCAN": 4.1}, "spread_in_decades": 2.0, "rate_over_that_with_D_for_every_moving_H": 1.7}, "reverse at 125 °C": {"log10_per_second": {"HSE06": 1.1, "HISS": 0.2, "r²SCAN": 2.5}, "spread_in_decades": 2.3, "rate_over_that_with_D_for_every_moving_H": 4.2}, "reverse at 400 °C": {"log10_per_second": {"HSE06": 6.2, "HISS": 5.6, "r²SCAN": 7.0}, "spread_in_decades": 1.4, "rate_over_that_with_D_for_every_moving_H": 2.4}}, "electrons_in_HSE06": {"gap of Ge, eV": 0.67, "start": {"iao_charges": {"H194": -0.15, "Ge121": 1.42, "Ge95": 0.72, "O164": -0.87}, "localised orbitals over the valence edge of Ge": [{"eV": 0.43, "spin": "both", "filling": 0.0, "largest_shares": {"Ge95": 0.34, "H194": 0.07, "Ge84": 0.06, "Ge85": 0.05}}]}, "top": {"iao_charges": {"H194": 0.15, "Ge121": 1.13, "Ge95": 0.65, "O164": -0.79}, "localised orbitals over the valence edge of Ge": [{"eV": 0.33, "spin": "both", "filling": 0.0, "largest_shares": {"Ge95": 0.32, "Ge84": 0.07, "Ge85": 0.07, "H194": 0.06}}]}, "end": {"iao_charges": {"H194": 0.41, "Ge121": 1.19, "Ge95": 0.46, "O164": -0.75}}}, "ends_in_HSE06": {"start": [{"atom": "H194", "bonds_angstrom": {"Ge121": 1.541}}, {"atom": "Ge121", "bonds_angstrom": {"H194": 1.541, "O183": 1.749, "O167": 1.764, "O185": 1.764}, "bond_angles_degrees": [103.1, 107.9, 108.4, 111.5, 111.7, 114.1]}, {"atom": "Ge95", "bonds_angstrom": {"O170": 1.726, "Ge85": 2.413, "Ge84": 2.428}, "bond_angles_degrees": [109.2, 109.6, 128.5]}, {"atom": "O164", "bonds_angstrom": {"Ge127": 1.768, "Ge119": 1.769}, "bond_angles_degrees": [128.8]}], "end": [{"atom": "H194", "bonds_angstrom": {"O164": 1.006}}, {"atom": "Ge121", "bonds_angstrom": {"O183": 1.746, "O167": 1.828, "O185": 1.851, "Ge95": 2.689}, "bond_angles_degrees": [93.4, 104.1, 106.5, 107.2, 116.7, 124.6]}, {"atom": "Ge95", "bonds_angstrom": {"O170": 1.781, "Ge84": 2.441, "Ge85": 2.494, "Ge121": 2.689}, "bond_angles_degrees": [102.0, 102.9, 105.5, 105.8, 111.4, 126.4]}, {"atom": "O164", "bonds_angstrom": {"H194": 1.006, "Ge127": 1.873, "Ge119": 1.926}, "bond_angles_degrees": [108.6, 115.4, 129.1]}]}, "near_atoms_in_HSE06_angstrom": {"start": {"H194": [-0.32, 1.24, -0.56], "O164": [0.12, -1.24, 0.54], "Ge121": [-0.42, 1.93, 0.82], "Ge119": [-1.23, -0.92, 1.64], "O167": [-1.17, 0.79, 1.94], "Ge95": [-1.33, -0.22, -2.58], "Ge127": [1.51, -2.31, 0.76], "O185": [1.14, 2.25, 1.58], "O170": [-2.38, -1.34, -1.81], "O144": [-2.79, -1.25, 0.97], "O183": [-1.36, 3.39, 0.65], "O187": [3.02, -1.5, 1.02], "O182": [1.56, -3.24, -0.71], "O150": [1.58, 3.29, -0.85], "O155": [-0.96, -1.87, 3.07], "O165": [3.1, -1.26, -1.83], "Ge122": [2.4, 3.04, 0.67], "Ge85": [0.47, -1.42, -3.65], "O133": [1.25, -3.37, 2.11], "O156": [3.83, 2.07, 0.35], "Ge84": [-2.61, 1.66, -3.43], "Ge112": [-0.22, -3.45, 3.05], "Ge97": [-2.16, 4.34, -0.61], "O186": [-1.13, 3.01, 3.54], "Ge90": [-3.65, -2.56, -2.21], "Ge77": [-1.07, -2.81, -4.98], "Ge76": [-3.9, 0.12, -4.95]}, "top, those over 0.1 Å from the start": {"H194": [0.0, 0.0, 0.0], "O164": [0.06, -1.17, 0.58], "Ge121": [-0.36, 1.66, 0.65], "Ge119": [-1.34, -0.92, 1.78], "Ge95": [-1.27, -0.11, -2.4], "O185": [1.13, 2.16, 1.53], "O144": [-2.85, -1.28, 1.05], "O183": [-1.31, 3.13, 0.41], "O182": [1.48, -3.15, -0.76], "Ge97": [-2.12, 4.25, -0.68]}, "end, those over 0.1 Å from the start": {"H194": [0.99, -0.13, 1.03], "O164": [0.58, -1.05, 0.93], "Ge121": [-0.65, 1.53, 0.13], "Ge119": [-1.17, -1.03, 1.73], "O167": [-1.44, 0.65, 1.53], "Ge95": [-1.25, 0.17, -2.11], "Ge127": [1.81, -2.46, 0.8], "O185": [1.02, 1.54, 0.94], "O170": [-2.45, -1.05, -1.61], "O144": [-2.33, -2.0, 0.94], "O183": [-1.27, 3.16, 0.25], "O187": [3.39, -1.82, 0.95], "O182": [1.43, -3.09, -0.75], "O150": [1.51, 3.21, -1.01], "O155": [-0.75, -1.85, 3.18], "Ge122": [2.27, 2.69, 0.47], "Ge85": [0.34, -1.14, -3.51], "O133": [1.31, -3.48, 2.1], "O156": [3.79, 1.84, 0.23], "Ge97": [-2.16, 4.29, -0.8], "O186": [-1.06, 2.88, 3.52], "Ge90": [-3.54, -2.34, -2.2], "Ge77": [-1.03, -2.63, -4.95], "Ge76": [-3.9, 0.21, -4.98]}}, "run_times": ["r²SCAN relaxation in our DFT code (193 atoms): 119 s on 16 vCPUs (AMD EPYC).", "r²SCAN single point with a search for lower states in our DFT code, 4 runs (193 atoms): 159 to 608 s each on 16 vCPUs (AMD EPYC, Intel Xeon).", "sketches of the reaction's routes from a model of springs: 4 s on 2 vCPUs (Intel Xeon).", "searches for saddles and their ends with a learned potential, and not DFT (193 atoms): 24 s on one shared H100.", "r²SCAN single point in our DFT code, 7 runs (193 atoms): 46 to 185 s each on 16 vCPUs (AMD EPYC, AMD EPYC 9755, AMD EPYC 9R45, Intel Xeon).", "r²SCAN relaxation of a reaction's end in our DFT code, 13 runs (193 atoms): 149 to 534 s each on 16 vCPUs (AMD EPYC, AMD EPYC 9755, Intel Xeon, Intel Xeon 6975P-C).", "search of the reaction's routes with the learned potential PET-MAD (193 atoms): 425 s on 16 vCPUs (AMD EPYC).", "r²SCAN elastic band in our DFT code (193 atoms): 729 s on 32 vCPUs (AMD EPYC).", "HSE06 relaxation in our DFT code (193 atoms): 317 s on 32 vCPUs (AMD EPYC).", "HSE06 single point with a search for lower states in our DFT code (193 atoms): 48 s on one H200.", "HSE06 relaxation of a reaction's end in our DFT code, 2 runs (193 atoms): 348 to 597 s each on 32 vCPUs (AMD EPYC 9755).", "HSE06 elastic band in our DFT code (193 atoms): 3,535 s on 32 vCPUs (AMD EPYC).", "HSE06 single point with a search for lower states in our DFT code, 3 runs (193 atoms): 43 to 44 s each on one H100.", "HISS single point with a search for lower states in our DFT code, 3 runs (193 atoms): 57 to 58 s each on one H100.", "HISS single point with a search for lower states in our DFT code (193 atoms): 60 s on one H200.", "r²SCAN displacements of hydrogen in our DFT code, 3 runs (193 atoms): 580 to 784 s each on 16 vCPUs (Intel Xeon)."]}